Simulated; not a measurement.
{"formula": "C3H9SBr", "space_group": "P2_1/m", "property": "band gap", "method": {"name": "HSE06, without phonons or spin–orbit coupling, but for the values that name the coupling", "program": "dft", "known_error": "In our tests on crystals of molecules or rare-gas atoms, HSE06's gap was 2 to 4.6 eV narrower than our G₀W₀'s and 3.8 narrower than one measured band gap, though 0.3 above one edge of absorption."}, "notes": ["HSE06's band edges were sought on its k-mesh, at points where the ground state's bands lie at or near their edges, and where its own levels pointed to a narrower gap. So a place that symmetry doesn't fix is usually taken from those bands, and is only rough.", "Coordinates of k are in the reciprocal axes of the conventional cell."], "structure": {"cell": {"a": 5.593, "b": 7.552, "c": 6.85, "beta": 87.28}, "sites": [["C", "2e", 0.2048, 0.25, 0.3694], ["C", "4f", 0.1758, 0.5668, 0.7763], ["H", "2e", 0.0921, 0.25, 0.5037], ["H", "4f", 0.0643, 0.0519, 0.7823], ["H", "4f", 0.3143, 0.1307, 0.3574], ["H", "4f", 0.2572, 0.5874, 0.6301], ["H", "4f", 0.3088, 0.5624, 0.8873], ["S", "2e", 1.0171, 0.25, 0.1648], ["Br", "2e", 0.6499, 0.25, 0.7435]], "relaxed_in": "r²SCAN+rVV10", "starting_structure": "a measured one from the Crystallography Open Database"}, "values": {"band_gap_eV": 5.48, "gap_type": "indirect", "valence_top_at": "near k = (0.5, 0.35, 0)", "conduction_bottom_at": "zone-boundary point k = (0, 0, 0.5)", "least_direct_gap_eV": 5.54, "least_direct_gap_at": "zone-boundary point k = (0, 0, 0.5)", "band_gap_with_spin_orbit_eV": 5.39}, "ground_state": {"method": "r²SCAN+rVV10", "program": "dft", "energy_above_hull_meV_per_atom": 6, "band_gap_eV": 4.58, "magnetic_order": "none"}, "notes_on_the_results": {"notes": ["The gap with spin–orbit coupling is HSE06's, less the 0.09 eV that the coupling takes from the gap in r²SCAN on this structure.", "The remaining notes are on the crystal's structure and ground state.", "Its volume ends 7% smaller than in the measured structure from which it began. The calculation leaves out thermal and zero-point expansion."]}, "run_times": {"this_property": ["HSE06 single point with band energies (28 atoms, 24 k-points, bands at 7 k-points): 13 s on 16 vCPUs (AMD EPYC).", "r²SCAN single point (28 atoms, 36 k-points): 7 s on 4 vCPUs (AMD EPYC).", "r²SCAN single point (28 atoms, 144 k-points): 8 s on 16 vCPUs (AMD EPYC).", "r²SCAN single point with band energies, 2 runs (28 atoms, 36 k-points): 5 s (bands at 31 k-points) and 7 s (bands at 100 k-points) on 16 vCPUs (AMD EPYC).", "r²SCAN+SOC single point with band energies (28 atoms, 36 k-points, with a search for the band edges over many further k-points): 13 s on 16 vCPUs (AMD EPYC).", "Together these used 13 vCPU-minutes.", "Of these, the runs added for a study of the band edges with spin–orbit coupling (methods run: r²SCAN, r²SCAN+SOC) used 9.3 vCPU-minutes.", "A calculation may also rest on runs that weren't added for it."]}}